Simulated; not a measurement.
{"property": "formation energy and charge levels of a defect in a 2D semiconductor or insulator", "host": "monolayer WS₂ (2H)", "formula": "WS2", "defect": "Pb on a site of W", "symbol": "Pb_W", "series": ["Atoms on a site of W, in monolayer WS₂, with what is put in changing", "Monolayers with Pb on the site of a cation, with the host changing"], "method": "Plane-wave PAW DFT in our DFT code, on a free-standing monolayer that repeats only in its plane, with no symmetry and no vibrations. r²SCAN+rVV10 made 72 rough relaxations in a cell of 48 sites at one k-point, from different sites, remade bonds, random moves and net spins, and from the lowest neutral shapes among 120 relaxations in the learned potential PET-MAD and in another. r²SCAN+rVV10 relaxed the lowest few at each charge in the main cell of 108 sites at Γ, and HSE06, which has no dispersion here, relaxed the lowest few of those, and each charge's shape at the next. r²SCAN+rVV10 also tried HSE06's lowest. rev-vdW-DF2 relaxed only r²SCAN+rVV10's lowest, or failing that HSE06's. Each of these three functionals has its own lattice, which is held. Forces were brought under 0.025 eV/Å. The charges from −2 to +2 were tried. The screened hybrid is a single point on HSE06's structure. It is r²SCAN with a share of exact exchange that follows the sheet's calculated screening, from 7% at short range to 100% at long range. Spin–orbit coupling is only in the values that name it, which are single points with any moment along the normal. Each listed charge's lowest state in the main cell was tested by our DFT code's search for lower electronic states. A charged cell is corrected to a lone defect by our own form of the dielectric-slab correction (after Komsa and others, Phys. Rev. X 4, 031044), with r²SCAN+rVV10's static polarisabilities and the far atoms' potentials.", "lab_check_and_known_error": "This kind missed its lab check for levels, sites and ionisation energies, and passed it for the type of doping. The levels were measured by tunnelling in Mo and W dichalcogenides on substrates, while these sheets are free, and are themselves uncertain by 0.1 to 0.35 eV. With spin–orbit shifts added, HSE06's one-electron levels missed 21 measured depths by 0.30 eV on average (14% of the gap, against a mark of 10%), mostly by being shallower, and ordered 87% of clearly different pairs rightly. Its charge transition levels missed 12 by 0.29 eV (15%), the screened hybrid's by 0.27 (14%), and both ordered only 55% rightly. HSE06 had the measured type of doping in 24 of 26 cases, and the site, shape or spin in 10 of 14, some of them measured on thicker crystals, and two hosts' ionisation energies missed by 3% on average. Before doubtful measurements were set aside those were 25 of 29, 10 of 15 and, for three hosts, 6%. No formation energy was checked against a measurement. In r²SCAN+rVV10, and mostly in Mo and W dichalcogenides, a cell about twice as large moved formation energies and levels by 0.02 eV on average (under 1% of the mean energy or gap), though a shallow carrier's can move by 0.2. In that functional VASP repeated 49 formation energies to 0.02 eV on average (0.7% of their mean size), and 99 levels to under 0.01 eV (0.3% of the gap). In 59 cases from across this kind, a search with three times the starts found an HSE06 state that was over 0.1 eV lower (4% of a typical gap) at 10 of 195 charges, by up to 0.85 eV, though at none in a Mo or W dichalcogenide.", "definitions": "A defect counts as named while its guests stay near their sites and no other atom leaves its own by most of a bond. Other defects of the same atoms, such as swaps, weren't searched in full. Charge transition levels are thermodynamic, between the lowest shapes and spins found at each charge, and include the weakly screened energy of charging a sheet in vacuum. Of the band gaps, only the screened hybrid's and G₀W₀'s have that energy too, so a level just beyond another method's edge (a negative depth) can be inside a free sheet's gap. The screened hybrid's depths can be a few tenths of an eV too large, as its gap is mostly wider than G₀W₀'s and lacks spin–orbit coupling. A substrate or a dielectric would narrow the gap, and make donors and acceptors shallower. A carrier spreads over the cell if its mean weight on the outer half of the atoms is over 60% of that on all. A charge that is only such a carrier isn't counted, and a method that doesn't hold a charge has no value for its levels. A defect that is positive at mid-gap acts as a donor, and one that is negative as an acceptor, while a neutral one may still be a deep trap. There two charges are given where a level lies within 0.1 eV, and a neutral defect's spread carrier counts as given up. The screening length is 2π times the in-plane polarisability. One-electron levels are Kohn–Sham eigenvalues above that method's valence band, aligned by the far atoms with no charge correction. They're among the ten bands on either side of the last filled one, less those that spread over the cell. Without spin or spin–orbit coupling each holds two electrons. HSE06's solid reservoirs have r²SCAN+rVV10's cells, which are scaled to its own minimum unless they hold layers, chains or molecules. In a limit that is rich in one of the host's elements, the monolayer sets the other's, and no further compound is considered. A method in which the monolayer is unstable against its elements has no such limits. Heights count from the bent sheet, and nearest atoms are in Å from the defect's middle, with z along the normal. Moments are Hirshfeld's. A small v is a vacancy.", "notes": ["In HSE06 and r²SCAN+rVV10 neutral Pb_W is metastable, since the same atoms are lower as another defect, which is described at the end. No barrier between them was calculated, and no other neutral value is of that form.", "Pb_W(+1) has another spin within 0.05 eV in HSE06, so its spin is undecided.", "Pb_W(+1) ended with other moments in r²SCAN+rVV10 with spin–orbit coupling than it started with.", "Pb_W(0) has another spin within 0.05 eV in HSE06, so its spin is undecided.", "In HSE06 the level to the charge +2 lies well inside the valence band, and isn't listed.", "The charge -3 wasn't tried, and may be stable too."], "host_values": {"lattice_constants_Å": {"HSE06": [3.159], "r²SCAN+rVV10": [3.17], "rev-vdW-DF2": [3.173]}, "bonds_in_HSE06_Å": {"W–S": [2.4]}, "band_gap_eV": {"HSE06": 2.36, "screened hybrid": 2.93, "r²SCAN+rVV10": 1.97, "rev-vdW-DF2": 1.86, "r²SCAN+rVV10 with spin–orbit coupling": 1.71, "G₀W₀ from r²SCAN, on HSE06's structure": 2.7}, "valence_band_from_the_vacuum_eV": {"HSE06": -6.11, "screened hybrid": -6.43, "r²SCAN+rVV10": -5.95, "rev-vdW-DF2": -5.93, "r²SCAN+rVV10 with spin–orbit coupling": -5.72}, "static_screening_length_in_r²SCAN+rVV10_Å": 37.7, "formation_energy_eV_per_formula_unit": {"HSE06": -2.74, "r²SCAN+rVV10": -2.55, "rev-vdW-DF2": -2.49}}, "formation_energy_when_neutral_eV": {"caution": "Some of these results are doubtful; see the notes after them.", "from fcc Pb and bcc W": {"HSE06": 7.41, "r²SCAN+rVV10": 6.85, "rev-vdW-DF2": 6.8}, "on the two limits": "They are lower bounds, since a guest's own compounds with the host's elements may form first, which can raise them by several eV.", "W-rich, with Pb from fcc Pb": {"HSE06": 7.41, "r²SCAN+rVV10": 6.85, "rev-vdW-DF2": 6.8}, "S-rich, with Pb from fcc Pb": {"HSE06": 4.66, "r²SCAN+rVV10": 4.3, "rev-vdW-DF2": 4.31}, "notes_on_the_results": {"caution": ["At the charge 0 the same atoms were 0.6 eV lower as another defect, in HSE06, which isn't counted."]}}, "charge_with_the_Fermi_level_at_mid_gap": {"HSE06": "0 or -1", "screened hybrid": "0 or -1", "r²SCAN+rVV10": "0 or -1", "rev-vdW-DF2": "0 or -1"}, "charges_stable_within_the_gap": {"HSE06": [1, 0, -1, -2], "screened hybrid": [1, 0, -1, -2]}, "charge_transition_levels": [{"transition": "(+1/0)", "caution": "Some of these results are doubtful; see the notes after them.", "from_the_vacuum_eV": {"HSE06": -5.77, "screened hybrid": -5.78, "r²SCAN+rVV10": -5.79, "rev-vdW-DF2": -5.91, "r²SCAN+rVV10 with spin–orbit coupling": -5.76}, "above_the_valence_band_eV": {"HSE06": 0.35, "screened hybrid": 0.65, "r²SCAN+rVV10": 0.16, "rev-vdW-DF2": 0.02, "r²SCAN+rVV10 with spin–orbit coupling": -0.04}, "below_the_conduction_band_eV": {"HSE06": 2.02, "screened hybrid": 2.28, "r²SCAN+rVV10": 1.81, "rev-vdW-DF2": 1.84, "r²SCAN+rVV10 with spin–orbit coupling": 1.75}, "notes_on_the_results": {"caution": ["At the charge 0 the same atoms were 0.6 eV lower as another defect, in HSE06, which isn't counted."]}}, {"transition": "(0/-1)", "caution": "Some of these results are doubtful; see the notes after them.", "from_the_vacuum_eV": {"HSE06": -4.86, "screened hybrid": -4.88, "r²SCAN+rVV10": -4.88, "rev-vdW-DF2": -4.97, "r²SCAN+rVV10 with spin–orbit coupling": -4.87}, "above_the_valence_band_eV": {"HSE06": 1.25, "screened hybrid": 1.56, "r²SCAN+rVV10": 1.07, "rev-vdW-DF2": 0.96, "r²SCAN+rVV10 with spin–orbit coupling": 0.85}, "below_the_conduction_band_eV": {"HSE06": 1.11, "screened hybrid": 1.37, "r²SCAN+rVV10": 0.9, "rev-vdW-DF2": 0.91, "r²SCAN+rVV10 with spin–orbit coupling": 0.86}, "notes_on_the_results": {"caution": ["At the charge 0 the same atoms were 0.6 eV lower as another defect, in HSE06, which isn't counted."]}}, {"transition": "(-1/-2)", "from_the_vacuum_eV": {"HSE06": -3.94, "screened hybrid": -3.96, "r²SCAN+rVV10": -3.96, "rev-vdW-DF2": -4.04, "r²SCAN+rVV10 with spin–orbit coupling": -3.93}, "above_the_valence_band_eV": {"HSE06": 2.18, "screened hybrid": 2.47, "r²SCAN+rVV10": 1.99, "rev-vdW-DF2": 1.89, "r²SCAN+rVV10 with spin–orbit coupling": 1.79}, "below_the_conduction_band_eV": {"HSE06": 0.19, "screened hybrid": 0.45, "r²SCAN+rVV10": -0.01, "rev-vdW-DF2": -0.03, "r²SCAN+rVV10 with spin–orbit coupling": -0.08}}], "agreement_of_the_methods": "HSE06, r²SCAN+rVV10 and rev-vdW-DF2 agree on the sign of the formation energy from the elements, and span 0.61 eV, or 8% of the largest. HSE06, screened hybrid, r²SCAN+rVV10 and rev-vdW-DF2 agree on its charge at mid-gap, though a level lies close to there. From the vacuum, the 4 functionals' (+1/0) levels span 0.14 eV, or 6% of HSE06's gap. From the vacuum, the 4 functionals' (0/-1) levels span 0.11 eV, or 5% of HSE06's gap. From the vacuum, the 4 functionals' (-1/-2) levels span 0.10 eV, or 4% of HSE06's gap.", "states": [{"charge": 1, "method": "HSE06", "net_spin_μB": 3, "structure": "One Pb lies on a site of W, with 6 S at 2.60 Å and 6 W at 3.31 Å.", "largest_moments_μB": ["W 0.32", "W 0.32", "W 0.32", "W 0.32", "W 0.32", "W 0.32", "Pb 0.16"], "Bader_charges_e": ["Pb +1.21"], "one_electron_levels_in_the_gap_eV": {"HSE06": ["0.03: up, filled, 63% on W, 31% on S, 6% on Pb", "0.12 (×2): up, filled, 64% on W, 35% on S", "1.44: up, empty, 70% on S, 15% on W, 14% on Pb", "1.94: up, empty, 70% on W, 29% on S", "0.93: down, empty, 53% on W, 34% on S, 13% on Pb", "1.00 (×2): down, empty, 59% on W, 38% on S", "1.76: down, empty, 64% on S, 27% on W, 9% on Pb"], "r²SCAN+rVV10 with spin–orbit coupling": ["0.04: filled", "0.35: empty", "0.39: empty", "0.46: empty", "0.96: empty", "1.03: empty", "1.49: empty", "1.61: empty"]}, "charge_correction_eV": 0.77, "nearest_atoms": ["Pb 0.00 0.00 0.00", "S 0.00 2.06 1.59", "S 0.00 2.07 -1.59", "S 1.79 -1.03 1.59", "S 1.79 -1.03 -1.59", "S -1.79 -1.03 1.59", "S -1.79 -1.03 -1.59", "W -1.62 2.89 0.00", "W 1.69 -2.85 0.00", "W 3.31 -0.04 0.00", "W 1.62 2.89 0.00", "W -3.31 -0.04 0.00", "W -1.69 -2.85 0.00"], "next_states_found": [{"higher_by_eV": {"HSE06": 0.03}, "net_spin_μB": 1, "structure": "One Pb lies on a site of W, with 6 S at 2.60 Å and 6 W at 3.31 Å. Its moments are opposed (a broken-symmetry state), so this isn't a true gap between multiplets."}]}, {"charge": 0, "method": "HSE06", "net_spin_μB": 2, "structure": "One Pb lies 0.05 Å sideways from a site of W, with 6 S at 2.60 (×4) and 2.64 (×2) Å and 6 W at 3.29 (×4) and 3.35 (×2) Å.", "largest_moments_μB": ["W 0.34", "W 0.34", "W 0.32", "W 0.32", "Pb 0.10", "W 0.05", "W 0.05"], "Bader_charges_e": ["Pb +1.18"], "one_electron_levels_in_the_gap_eV": {"HSE06": ["0.19: up, filled, 64% on W, 31% on S, 6% on Pb", "0.24: up, filled, 61% on W, 37% on S", "0.45: up, filled, 59% on W, 36% on S, 5% on Pb", "1.64: up, empty, 68% on S, 19% on W, 13% on Pb", "2.06: up, empty, 68% on W, 31% on S", "0.46: down, filled, 59% on W, 35% on S, 6% on Pb", "1.14 (×2): down, empty, 57% on W, 36% on S, 6% on Pb", "1.83: down, empty, 65% on S, 24% on W, 10% on Pb"], "r²SCAN+rVV10 with spin–orbit coupling": ["0.09: filled", "0.24: filled", "0.28: filled", "0.50: empty", "0.62: empty", "1.05: empty", "1.19: empty", "1.48: empty"]}, "nearest_atoms": ["Pb 0.00 0.00 0.01", "S 0.08 2.06 -1.57", "S 1.83 -0.96 -1.57", "S 0.08 2.07 1.57", "S 1.83 -0.96 1.58", "S -1.82 -1.05 1.61", "S -1.81 -1.04 -1.60", "W 1.73 -2.79 0.00", "W -1.55 2.90 0.00", "W -1.68 -2.83 0.00", "W -3.29 -0.04 0.00", "W 1.69 2.89 0.00", "W 3.35 0.03 0.00"], "next_states_found": [{"higher_by_eV": {"HSE06": 0.02}, "net_spin_μB": 0, "structure": "One Pb lies on a site of W, with 6 S at 2.60 (×4) and 2.64 (×2) Å and 6 W at 3.29 (×2), 3.30 (×2) and 3.34 (×2) Å. Its moments are opposed (a broken-symmetry state), so this isn't a true gap between multiplets."}]}, {"charge": -1, "method": "HSE06", "net_spin_μB": 1, "structure": "One Pb lies on a site of W, with 6 S at 2.58 (×2) and 2.62 (×4) Å and 6 W at 3.29 (×2), 3.30 (×2), 3.32 and 3.34 Å.", "largest_moments_μB": ["W 0.35", "W 0.32", "W 0.06", "Pb 0.05"], "Bader_charges_e": ["Pb +1.19"], "one_electron_levels_in_the_gap_eV": {"HSE06": ["0.38: up, filled, 61% on W, 34% on S, 5% on Pb", "0.61 (×2): up, filled, 60% on W, 35% on S, 5% on Pb", "1.86: up, empty, 68% on S, 19% on W, 13% on Pb", "2.24: up, empty, 65% on W, 34% on S", "0.62 (×2): down, filled, 60% on W, 35% on S, 6% on Pb", "1.31: down, empty, 58% on W, 36% on S, 6% on Pb", "1.94: down, empty, 67% on S, 22% on W, 11% on Pb"], "r²SCAN+rVV10 with spin–orbit coupling": ["0.20: filled", "0.34 (×2): filled", "0.46 (×2): filled", "0.72: empty", "1.25: empty", "1.32: empty", "1.66: empty"]}, "charge_correction_eV": 0.77, "nearest_atoms": ["Pb 0.00 0.00 -0.01", "S 1.78 -1.00 1.56", "S 1.79 -1.00 -1.57", "S -1.78 -1.08 -1.59", "S -1.78 -1.08 1.59", "S 0.07 2.09 1.58", "S 0.07 2.10 -1.59", "W -3.28 -0.09 0.00", "W 1.68 -2.84 0.00", "W -1.54 2.90 0.00", "W 3.32 -0.02 0.00", "W -1.64 -2.88 0.00", "W 1.68 2.89 0.00"]}, {"charge": -2, "method": "HSE06", "net_spin_μB": 0, "structure": "One Pb lies on a site of W, with 6 S at 2.60 Å and 6 W at 3.31 (×4) and 3.32 (×2) Å.", "Bader_charges_e": ["Pb +1.21"], "one_electron_levels_in_the_gap_eV": {"HSE06": ["0.75: filled, 63% on W, 28% on S, 9% on Pb", "0.80 (×2): filled, 59% on W, 38% on S", "2.07: empty, 68% on S, 20% on W, 13% on Pb"], "r²SCAN+rVV10 with spin–orbit coupling": ["0.50 (×4): filled", "0.68 (×2): filled", "1.44 (×2): empty"]}, "charge_correction_eV": 3.12, "nearest_atoms": ["Pb 0.00 0.00 0.00", "S -0.01 2.07 1.57", "S -1.80 -1.03 1.57", "S 1.79 -1.03 -1.58", "S -0.01 2.07 -1.57", "S 1.79 -1.03 1.57", "S -1.80 -1.03 -1.57", "W 1.68 -2.85 0.00", "W 3.31 -0.03 0.00", "W 1.62 2.89 0.00", "W -1.69 -2.85 0.00", "W -1.63 2.89 0.00", "W -3.32 -0.03 0.00"]}], "the_same_neutral_atoms_as_another_defect": {"lower_by_eV": {"HSE06": 0.56, "r²SCAN+rVV10": 0.55}, "method": "HSE06", "net_spin_μB": 0, "structure": "One Pb lies 1.51 Å beyond the sheet's outer plane of atoms, in line with a site of W along the normal, with 3 S at 2.58 (×2) and 2.62 Å. A site of W is empty, and around it S–S is 2.94, 3.08 (×2), 3.19, 3.21 (×2), 3.80 (×2) and 3.82 Å, against 3.12 and 3.16 Å in the perfect sheet. The sheet bends by 0.2 Å across the cell."}, "run_times": ["r²SCAN+rVV10 single point in our DFT code (48 atoms): 13 s on 4 vCPUs (AMD EPYC).", "r²SCAN+rVV10 rough relaxations of the search, up to eight in turn, in our DFT code, 17 runs (48 atoms): 41 to 1,477 s each on 4 vCPUs (AMD EPYC, Intel Xeon).", "relaxations with a learned potential, and not DFT (48 atoms): 7 s on one shared H100.", "relaxations with the learned potential PET-MAD, and not DFT (48 atoms): 97 s on 16 vCPUs (Intel Xeon).", "r²SCAN+rVV10 single point in our DFT code, 7 runs (108 atoms): 21 to 191 s each on 16 vCPUs (AMD EPYC, Intel Xeon).", "r²SCAN+rVV10 relaxation in our DFT code, 10 runs (108 atoms): 39 to 273 s each on 16 vCPUs (AMD EPYC, Intel Xeon).", "HSE06 single point in our DFT code (108 atoms): 15 s on one H200.", "HSE06 relaxation in our DFT code, 10 runs (108 atoms): 12 to 20 s each on one H100.", "r²SCAN+rVV10 search for a lower electronic state in our DFT code, 8 runs (108 atoms): 174 to 1,518 s each on 16 vCPUs (AMD EPYC, Intel Xeon).", "HSE06 search for a lower electronic state in our DFT code, 6 runs (108 atoms): 28 to 145 s each on one H100.", "screened hybrid single point in our DFT code (108 atoms): 20 s on one H200.", "screened hybrid single point with a search for a lower electronic state in our DFT code, 5 runs (108 atoms): 42 to 109 s each on one H100.", "rev-vdW-DF2 single point in our DFT code (108 atoms): 19 s on 16 vCPUs (AMD EPYC).", "rev-vdW-DF2 relaxation with a search for a lower electronic state in our DFT code, 5 runs (108 atoms): 148 to 542 s each on 16 vCPUs (AMD EPYC, Intel Xeon).", "r²SCAN+rVV10 spin–orbit single point in our DFT code (108 atoms): 9 s on one H200.", "r²SCAN+rVV10 spin–orbit single point with a search for a lower electronic state in our DFT code, 5 runs (108 atoms): 19 to 66 s each on one H100."]}